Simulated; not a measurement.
{"material": "Ag(111) on BaWO₄(101) (scheelite structure)", "family": "metal films on oxides and halides", "design": {"metal": "Ag(111)", "substrate": "BaWO4(101)"}, "interface": "Ag(111) on BaWO₄(101) (scheelite structure)", "metal_structure": "fcc", "model": "A clean film on a clean face, at 0 K. It is strained to a common cell with at least six of its atoms to a layer, and never to a smaller one or a multiple of that, even where the two lattices match, so it usually meets the face at many different sites. The work of adhesion is the work to part them, or twice the metal's surface energy if that is less. The contact angle follows from it by the Young–Dupré equation.", "method": "r²SCAN+rVV10 with PAW at 450 eV, in the DFT code. The learned potential PET-MAD searched for the face's reconstruction and the film's placing, and DFT relaxed the lowest that it found, with the ceramic's lower half held and the film's outer layers rigid. There is no dipole correction. Each material's crystal and surface energy, and an insulator's band edges, were calculated once beforehand, and aren't among this design's timed runs.", "check_against_measurements": {"summary": "The work of adhesion was compared with published wetting, mostly read at second hand (Harding 1970, Ogino 1973, Li 1992, Gladkikh 2015, and others). Nearly all is of liquid drops, whose works were divided by 0.78, the median ratio of the liquids' measured tensions to the calculated surface energies. On 46 pairs, changes were 0.73 J/m² off, against 0.84 for predicting none, but changes of substrate alone were no better than predicting none, and Fe, Co and Ni on silica came out about 1 J/m² too low. So the least change is supported only for a change of metal. A single contact angle, fitted to all pairs, does better, at 0.60. Pairs that reacted in the laboratory were left out, though some are allowed here, such as Ti on MgO. The angle was not scored, and the height and the barrier are unchecked. Three pairs that were found later, on Y₂O₃ and BaTiO₃, were missed by 0.4 to 0.6 J/m², and leave those figures nearly as they are. Only 16 of the listed crystals were compared, so the rest are unchecked, as are films of Sb, Bi and compounds.", "properties": {"work of adhesion": {"bar": "missed, with an error in a change of 0.73 J/m² where at most 0.45 was allowed, and 73% of signs right where 80% were needed", "least_change_taken_as_resolved": "0.8 J/m²"}}, "failed": {"a work of adhesion's change between two substrates": "an error in a change of 0.68 J/m², against a bar of 0.45 and 0.60 for predicting no change"}}, "warnings": ["There is no Hubbard U, and no spin unless the metal is a magnet, so electrons that pass to the oxide's cations are poorly described."], "work_of_adhesion_J_per_m2": 0.43, "work_to_part_J_per_m2": 0.43, "work_to_part_before_sides_relax_J_per_m2": 0.48, "work_to_part_by_PET_MAD_J_per_m2": 0.21, "given_back_as_sides_relax_J_per_m2": {"film": 0.02, "ceramic": 0.03}, "contact_angle_degrees": 131, "metal_surface_energy_J_per_m2": 1.24, "ceramic_surface_energy_mean_of_both_faces_J_per_m2": 0.69, "first_layer_above_highest_ceramic_atom_angstrom": 2.64, "first_layer_to_nearest_ceramic_atom": {"Ag–Ba": {"least_angstrom": 3.2, "mean_angstrom": 3.93, "film_atoms": 16, "film_atoms_near_the_least": 5, "near_means_within_angstrom": 0.35}, "Ag–O": {"least_angstrom": 2.64, "mean_angstrom": 3.38, "film_atoms": 16, "film_atoms_near_the_least": 4, "near_means_within_angstrom": 0.35}, "Ag–W": {"least_angstrom": 3.79, "mean_angstrom": 4.61, "film_atoms": 16, "film_atoms_near_the_least": 4, "near_means_within_angstrom": 0.35}}, "in_the_top_angstrom_of_a_cell_of_the_bare_face": "3 O and 1 Ba", "area_angstrom2": 115.9, "film_principal_strains": [0.0343, -0.0258], "angle_as_laid_between_film_shortest_in_plane_bond_and_face_shortest_repeat_degrees": 0.0, "k_mesh": [5, 2, 1], "electron_barrier_with_HSE06_edges_eV": 2.91, "ceramic_HSE06_gap_on_its_mesh_eV": 6.33, "barrier_range_over_the_middle_atoms_eV": 0.31, "barrier_definition": "The bulk's HSE06 conduction edge, lined up on the electrostatic potential at the slab's middle atoms, less the slab's r²SCAN+rVV10 Fermi level. The range is the span of those atoms' line-ups. That span is between single sites of a thin, relaxed slab, and isn't the mean's error. In 173 test designs the innermost atoms alone moved the mean by at most about 0.25 eV.", "bulk_HSE06_and_r2SCAN_edges_seconds_on_16_CPUs": 168, "crystals": ["BaWO₄ is indexed in I41/a, with a = 5.615 Å, c = 12.570 Å, as DFT relaxed it. It started from the Materials Project's entry mp-19048, which PET-MAD relaxed first."], "structure_relaxed_by_PET_MAD": {"cell_angstrom": [[2.12, 5.199, 0.0], [-20.182, 5.199, 0.0], [0.0, 0.0, 29.71]], "elements": ["Ba", "Ba", "Ba", "O", "O", "O", "O", "O", "O", "O", "O", "O", "W", "W", "W", "O", "O", "O", "O", "O", "O", "W", "W", "W", "O", "O", "O", "O", "O", "O", "O", "O", "O", "Ba", "Ba", "Ba", "Ba", "Ba", "Ba", "O", "O", "O", "O", "O", "O", "O", "O", "O", "W", "W", "W", "O", "O", "O", "O", "O", "O", "W", "W", "W", "O", "O", "O", "O", "O", "O", "O", "O", "O", "Ba", "Ba", "Ba", "Ag", "Ag", "Ag", "Ag", "Ag", "Ag", "Ag", "Ag", "Ag", "Ag", "Ag", "Ag", "Ag", "Ag", "Ag", "Ag", "Ag", "Ag", "Ag", "Ag", "Ag", "Ag", "Ag", "Ag", "Ag", "Ag", "Ag", "Ag", "Ag", "Ag", "Ag", "Ag", "Ag", "Ag", "Ag", "Ag", "Ag", "Ag", "Ag", "Ag", "Ag", "Ag", "Ag", "Ag", "Ag", "Ag", "Ag", "Ag", "Ag", "Ag", "Ag", "Ag", "Ag", "Ag", "Ag", "Ag", "Ag", "Ag", "Ag", "Ag", "Ag", "Ag", "Ag", "Ag"], "positions_angstrom": [[-4.735, 4.893, 5.621], [-12.169, 4.893, 5.621], [-17.483, 10.092, 5.621], [0.157, 4.12, 5.5], [-7.277, 4.12, 5.5], [-14.711, 4.12, 5.5], [-2.626, 3.437, 5.849], [-10.06, 3.437, 5.849], [-15.374, 8.636, 5.849], [-4.798, 1.242, 6.377], [-10.112, 6.441, 6.377], [-17.546, 6.441, 6.377], [-1.026, 3.404, 6.611], [-8.46, 3.404, 6.611], [-13.774, 8.603, 6.611], [-0.538, 1.693, 6.879], [-5.852, 6.892, 6.879], [-13.286, 6.892, 6.879], [-5.365, 3.645, 7.792], [-12.799, 3.645, 7.792], [-18.113, 8.844, 7.792], [-4.781, 1.962, 7.989], [-10.095, 7.161, 7.989], [-17.529, 7.161, 7.989], [-1.059, 4.262, 8.184], [-8.493, 4.262, 8.184], [-15.927, 4.262, 8.184], [-3.159, 2.045, 8.727], [-8.473, 7.244, 8.727], [-15.907, 7.244, 8.727], [-3.73, 6.19, 9.04], [-11.164, 6.19, 9.04], [-18.598, 6.19, 9.04], [-1.073, 0.438, 9.259], [-6.387, 5.637, 9.259], [-13.821, 5.637, 9.259], [-2.593, 4.096, 10.469], [-9.997, 4.118, 10.492], [-15.336, 9.296, 10.489], [-5.264, 3.671, 10.841], [-12.673, 3.693, 10.862], [-18.014, 8.862, 10.869], [-0.513, 2.474, 11.001], [-7.92, 2.476, 11.043], [-13.235, 7.687, 11.013], [-0.516, 5.398, 11.713], [-7.944, 5.467, 11.832], [-15.385, 5.388, 11.82], [1.082, 2.586, 11.796], [-6.311, 2.591, 11.808], [-11.633, 7.812, 11.793], [-3.538, 6.13, 11.98], [-10.978, 6.156, 11.954], [-18.44, 6.131, 11.958], [-3.224, 2.782, 12.902], [-10.505, 2.903, 12.957], [-15.912, 7.999, 12.939], [-2.737, 1.096, 13.254], [-8.013, 6.398, 13.351], [-15.535, 6.301, 13.347], [1.0, 3.211, 13.445], [-6.378, 3.23, 13.45], [-11.702, 8.413, 13.45], [-1.154, 1.138, 14.033], [-6.463, 6.328, 14.216], [-14.01, 6.263, 14.256], [-1.747, 5.561, 14.44], [-9.26, 5.812, 14.497], [-16.782, 5.664, 14.459], [-4.324, 4.833, 14.103], [-11.794, 4.906, 14.092], [-17.147, 10.02, 14.073], [-16.591, 8.308, 17.169], [-15.49, 10.908, 17.062], [-18.478, 10.575, 17.186], [-21.427, 10.239, 16.924], [-17.393, 13.164, 17.036], [-20.325, 12.833, 17.093], [-23.289, 12.478, 17.091], [-26.207, 12.098, 16.981], [-29.157, 11.762, 16.948], [-24.328, 9.852, 17.305], [-25.127, 14.685, 17.098], [-28.052, 14.342, 17.163], [-30.962, 14.075, 17.196], [-13.67, 8.604, 17.079], [-29.904, 16.7, 17.244], [-12.573, 11.201, 16.995], [-15.071, 7.62, 19.469], [-14.024, 10.239, 19.446], [-16.928, 9.918, 19.506], [-19.888, 9.593, 19.445], [-15.894, 12.514, 19.475], [-18.8, 12.193, 19.5], [-21.726, 11.848, 19.438], [-24.673, 11.54, 19.507], [-27.585, 11.195, 19.407], [-20.623, 14.447, 19.51], [-23.604, 14.113, 19.541], [-26.499, 13.775, 19.485], [-29.422, 13.436, 19.495], [-32.364, 13.153, 19.535], [-28.342, 16.048, 19.5], [-31.313, 15.746, 19.514], [-13.556, 6.999, 21.857], [-12.496, 9.599, 21.857], [-15.416, 9.274, 21.857], [-18.337, 8.949, 21.857], [-14.356, 11.873, 21.857], [-17.276, 11.548, 21.857], [-20.197, 11.223, 21.857], [-23.117, 10.898, 21.857], [-26.037, 10.573, 21.857], [-19.136, 13.823, 21.857], [-22.057, 13.498, 21.857], [-24.977, 13.173, 21.857], [-27.897, 12.848, 21.857], [-30.818, 12.523, 21.857], [-26.837, 15.448, 21.857], [-29.758, 15.123, 21.857], [-16.743, 8.299, 24.21], [-15.683, 10.898, 24.21], [-18.603, 10.573, 24.21], [-21.524, 10.248, 24.21], [-17.543, 13.173, 24.21], [-20.463, 12.848, 24.21], [-23.384, 12.523, 24.21], [-26.304, 12.198, 24.21], [-29.224, 11.873, 24.21], [-24.444, 9.924, 24.21], [-25.244, 14.798, 24.21], [-28.164, 14.473, 24.21], [-31.084, 14.148, 24.21], [-13.823, 8.624, 24.21], [-30.024, 16.747, 24.21], [-12.763, 11.223, 24.21]]}, "structure_relaxed_by_DFT": {"cell_angstrom": [[2.12, 5.199, 0.0], [-20.182, 5.199, 0.0], [0.0, 0.0, 29.71]], "elements": ["Ba", "Ba", "Ba", "O", "O", "O", "O", "O", "O", "O", "O", "O", "W", "W", "W", "O", "O", "O", "O", "O", "O", "W", "W", "W", "O", "O", "O", "O", "O", "O", "O", "O", "O", "Ba", "Ba", "Ba", "Ba", "Ba", "Ba", "O", "O", "O", "O", "O", "O", "O", "O", "O", "W", "W", "W", "O", "O", "O", "O", "O", "O", "W", "W", "W", "O", "O", "O", "O", "O", "O", "O", "O", "O", "Ba", "Ba", "Ba", "Ag", "Ag", "Ag", "Ag", "Ag", "Ag", "Ag", "Ag", "Ag", "Ag", "Ag", "Ag", "Ag", "Ag", "Ag", "Ag", "Ag", "Ag", "Ag", "Ag", "Ag", "Ag", "Ag", "Ag", "Ag", "Ag", "Ag", "Ag", "Ag", "Ag", "Ag", "Ag", "Ag", "Ag", "Ag", "Ag", "Ag", "Ag", "Ag", "Ag", "Ag", "Ag", "Ag", "Ag", "Ag", "Ag", "Ag", "Ag", "Ag", "Ag", "Ag", "Ag", "Ag", "Ag", "Ag", "Ag", "Ag", "Ag", "Ag", "Ag", "Ag", "Ag", "Ag", "Ag"], "positions_angstrom": [[-4.735, 4.893, 5.621], [-12.169, 4.893, 5.621], [-17.483, 10.092, 5.621], [0.157, 4.12, 5.5], [-7.277, 4.12, 5.5], [-14.711, 4.12, 5.5], [-2.626, 3.437, 5.849], [-10.06, 3.437, 5.849], [-15.374, 8.636, 5.849], [-4.798, 1.242, 6.377], [-10.112, 6.441, 6.377], [-17.546, 6.441, 6.377], [-1.026, 3.404, 6.611], [-8.46, 3.404, 6.611], [-13.774, 8.603, 6.611], [-0.538, 1.693, 6.879], [-5.852, 6.892, 6.879], [-13.286, 6.892, 6.879], [-5.365, 3.645, 7.792], [-12.799, 3.645, 7.792], [-18.113, 8.844, 7.792], [-4.781, 1.962, 7.989], [-10.095, 7.161, 7.989], [-17.529, 7.161, 7.989], [-1.059, 4.262, 8.184], [-8.493, 4.262, 8.184], [-15.927, 4.262, 8.184], [-3.159, 2.045, 8.727], [-8.473, 7.244, 8.727], [-15.907, 7.244, 8.727], [-3.73, 6.19, 9.04], [-11.164, 6.19, 9.04], [-18.598, 6.19, 9.04], [-1.073, 0.438, 9.259], [-6.387, 5.637, 9.259], [-13.821, 5.637, 9.259], [-2.586, 4.098, 10.477], [-9.998, 4.114, 10.494], [-15.331, 9.294, 10.486], [-5.256, 3.673, 10.823], [-12.673, 3.68, 10.834], [-18.01, 8.851, 10.829], [-0.512, 2.472, 11.001], [-7.92, 2.477, 11.037], [-13.235, 7.673, 11.021], [-0.503, 5.402, 11.673], [-7.93, 5.444, 11.766], [-15.357, 5.388, 11.721], [1.091, 2.592, 11.783], [-6.308, 2.605, 11.8], [-11.627, 7.813, 11.79], [-3.514, 6.152, 11.964], [-10.949, 6.166, 11.953], [-18.42, 6.14, 11.945], [-3.195, 2.79, 12.878], [-10.527, 2.876, 12.911], [-15.909, 7.994, 12.878], [-2.706, 1.099, 13.222], [-8.0, 6.373, 13.294], [-15.489, 6.296, 13.26], [1.012, 3.24, 13.419], [-6.379, 3.252, 13.437], [-11.698, 8.438, 13.436], [-1.114, 1.133, 13.983], [-6.433, 6.334, 14.124], [-13.945, 6.281, 14.131], [-1.722, 5.57, 14.399], [-9.217, 5.753, 14.449], [-16.713, 5.624, 14.369], [-4.303, 4.838, 14.072], [-11.764, 4.88, 14.073], [-17.101, 10.003, 14.049], [-16.594, 8.295, 17.149], [-15.512, 10.896, 17.079], [-18.473, 10.567, 17.154], [-21.414, 10.228, 16.935], [-17.396, 13.159, 17.052], [-20.325, 12.823, 17.091], [-23.283, 12.469, 17.096], [-26.197, 12.105, 16.991], [-29.143, 11.773, 16.956], [-24.324, 9.849, 17.265], [-25.121, 14.696, 17.076], [-28.049, 14.358, 17.132], [-30.962, 14.083, 17.161], [-13.676, 8.595, 17.065], [-29.907, 16.701, 17.196], [-12.596, 11.196, 17.022], [-15.073, 7.626, 19.415], [-14.018, 10.24, 19.4], [-16.929, 9.923, 19.445], [-19.893, 9.601, 19.39], [-15.892, 12.522, 19.426], [-18.802, 12.195, 19.433], [-21.727, 11.85, 19.394], [-24.676, 11.536, 19.442], [-27.59, 11.191, 19.361], [-20.628, 14.45, 19.444], [-23.61, 14.114, 19.469], [-26.507, 13.775, 19.415], [-29.426, 13.433, 19.428], [-32.366, 13.154, 19.457], [-28.352, 16.047, 19.434], [-31.307, 15.747, 19.448], [-13.554, 6.996, 21.753], [-12.494, 9.595, 21.753], [-15.415, 9.27, 21.753], [-18.335, 8.945, 21.753], [-14.354, 11.87, 21.753], [-17.275, 11.545, 21.753], [-20.195, 11.22, 21.753], [-23.115, 10.895, 21.753], [-26.036, 10.57, 21.753], [-19.135, 13.82, 21.753], [-22.055, 13.495, 21.753], [-24.975, 13.17, 21.753], [-27.896, 12.845, 21.753], [-30.816, 12.52, 21.753], [-26.836, 15.444, 21.753], [-29.756, 15.119, 21.753], [-16.741, 8.296, 24.106], [-15.681, 10.895, 24.106], [-18.602, 10.57, 24.106], [-21.522, 10.245, 24.106], [-17.541, 13.17, 24.106], [-20.462, 12.845, 24.106], [-23.382, 12.52, 24.106], [-26.302, 12.195, 24.106], [-29.222, 11.87, 24.106], [-24.442, 9.92, 24.106], [-25.242, 14.794, 24.106], [-28.162, 14.469, 24.106], [-31.083, 14.144, 24.106], [-13.821, 8.62, 24.106], [-30.022, 16.744, 24.106], [-12.761, 11.22, 24.106]]}, "run_times": ["search of a film's placings with PET-MAD (136 atoms): 117 s on 16 vCPUs (Intel Xeon).", "r²SCAN+rVV10 relaxation of a slab, 5 runs (64 to 136 atoms): 95 to 875 s each on 16 vCPUs (AMD EPYC, Intel Xeon).", "r²SCAN+rVV10 levels of a slab (136 atoms): 200 s on 16 vCPUs (AMD EPYC)."]}